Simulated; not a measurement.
{"material": "amorphous W₆₃Nb₃₇", "family": "amorphous metals", "design": {"base": "W", "second": "Nb", "second_percent": 37, "third": null, "third_percent": 0, "fourth": null, "fourth_percent": 0}, "nominal_atomic_percent": {"Nb": 37.0, "W": 63.0}, "method": "One cell of this glass, which learned potentials quenched from the melt and DFT then relaxed. One cell's values scatter about the glass's. So fast a quench leaves more disorder than a real glass has, and the composition may really crystallise or unmix. VASP then calculated the cells in r²SCAN at one k-point, without spin. A cell counts as relaxed if no force is over 0.15 eV/Å. For the moduli, our DFT code relaxed the atoms of this cell further, to a tolerance of 0.01 eV/Å, in r²SCAN at one k-point, at VASP's volume and with spin treated as in VASP. No atom moved by more than 0.02 Å. Our DFT code then relaxed the atoms again under each of six strains, at ±1%. A cell gives no moduli if an atom then moves by over 0.15 Å. One k-point is coarse for a metal, so a finer mesh could move the moduli either way. The moduli are Voigt's averages, an upper bound. Neighbours are counted within the mean of their solid-angle shells, and their means are over the atoms. The mean bond length averages each kind of bond's median. The formation energy is from the elements' crystals and molecules, whose runs had their own cutoff and k-meshes, with no correction.", "check_against_measurements": {"summary": "Against measurements on amorphous metals, this method's mean error, and its root-mean-square error in a change, were: density 3% high and 9% (31 cases); Young's modulus 9% low and 17% (58 cases, and 2 with no value). Over amorphous materials of all sorts, they were 1% high and 2% for 50 bond lengths, and 1% high and 13% for 53 coordination numbers. No formation energy or thermal conductivity was compared. Magnetisations were compared almost only for alloys rich in Fe, Co and Ni. The spins start parallel, so a dilute alloy can keep a moment here and really be no ferromagnet, as Co₄₅Y₅₅ did, with 0.12 T. Moduli for which DFT relaxed the atoms under strain, as here, weren't compared with measurements. In those that were, a learned potential proposed how the atoms shift, which relaxes them less fully, and so gives stiffer values. So this record's method is probably further below measured moduli, on average, than that comparison shows.", "properties": {"density": {"bar": "missed, with an error in a change of 9%, against a bar of 5.5% and 80% for predicting no change", "least_change_taken_as_resolved": "10%"}, "Young's modulus": {"bar": "unchecked", "least_change_taken_as_resolved": "22%"}}}, "atoms_in_the_cell": {"Nb": 38, "W": 64}, "density_g_per_cm3": 14.5, "youngs_modulus_gpa": 160.034, "mean_coordination": 12.922, "mean_bond_length_angstrom": 2.946, "formation_energy_ev_per_atom": 0.301, "bulk_modulus_gpa": 230.155, "shear_modulus_gpa": 57.811, "failures": [], "structure_from_the_learned_potential": {"cubic_cell_side_angstrom": 12.045, "positions_angstrom": {"Nb": [[7.634, 0.643, 11.185], [6.284, 3.207, 4.215], [3.954, 4.094, 8.024], [4.359, 2.414, 2.497], [4.225, 6.905, 8.214], [1.626, 4.954, 8.748], [11.245, 4.564, 1.861], [7.488, 11.896, 8.605], [9.158, 6.012, 1.254], [0.298, 9.136, 10.319], [2.176, 1.686, 0.221], [2.866, 1.661, 7.434], [7.039, 10.565, 0.972], [9.09, 5.937, 8.242], [8.209, 2.949, 9.187], [9.753, 10.484, 10.653], [9.494, 9.043, 0.77], [8.322, 1.424, 4.539], [4.128, 5.345, 3.41], [4.346, 6.918, 1.173], [4.317, 9.868, 1.691], [1.473, 1.869, 4.485], [11.192, 0.288, 4.568], [11.701, 6.315, 9.487], [1.644, 10.029, 3.331], [7.404, 1.567, 1.876], [11.663, 6.942, 0.034], [3.022, 9.456, 9.461], [4.845, 0.787, 0.351], [7.031, 7.544, 0.39], [10.819, 8.626, 7.914], [9.695, 8.224, 5.409], [10.797, 3.239, 5.096], [7.068, 9.235, 5.084], [3.72, 4.272, 0.562], [4.874, 7.553, 5.454], [1.01, 5.194, 4.17], [6.513, 4.721, 1.595]], "W": [[6.133, 2.198, 6.866], [1.054, 4.332, 11.518], [3.061, 0.158, 2.785], [11.733, 7.58, 2.618], [6.796, 7.248, 9.444], [10.121, 1.42, 9.95], [8.357, 4.159, 6.175], [3.353, 3.037, 10.294], [2.068, 8.405, 0.716], [8.946, 3.015, 0.302], [6.141, 3.129, 11.469], [4.813, 8.465, 10.983], [10.434, 1.927, 2.613], [11.533, 5.806, 6.667], [5.428, 1.64, 9.39], [2.176, 11.663, 5.621], [0.687, 2.132, 9.477], [8.639, 8.185, 2.966], [9.905, 0.047, 0.895], [7.281, 6.12, 4.166], [8.725, 3.88, 3.136], [10.783, 3.627, 8.045], [7.312, 9.617, 10.493], [0.494, 0.294, 1.973], [2.44, 6.61, 10.751], [2.802, 7.697, 3.536], [1.354, 11.09, 8.248], [5.15, 11.081, 10.42], [10.703, 11.349, 8.473], [9.172, 1.485, 6.991], [8.53, 10.891, 3.416], [1.333, 7.794, 7.973], [5.124, 5.685, 10.831], [1.757, 5.941, 1.573], [2.807, 9.166, 6.403], [5.491, 5.012, 6.034], [8.271, 9.192, 7.95], [4.441, 10.214, 4.735], [9.436, 10.92, 6.119], [1.584, 3.274, 2.272], [4.412, 0.973, 5.064], [6.467, 4.686, 8.541], [11.608, 2.253, 0.176], [2.894, 0.351, 9.96], [10.984, 9.997, 3.386], [4.372, 11.596, 7.622], [7.096, 6.936, 6.797], [0.166, 11.921, 11.002], [2.434, 10.934, 0.202], [10.169, 5.885, 4.246], [10.448, 4.408, 10.751], [5.931, 11.789, 3.221], [5.587, 9.371, 7.93], [0.059, 10.19, 6.068], [9.343, 7.469, 10.467], [2.6, 6.047, 6.135], [3.521, 3.473, 5.218], [11.942, 9.958, 0.819], [7.823, 5.176, 10.938], [1.149, 3.583, 6.641], [5.844, 8.122, 2.969], [0.451, 7.766, 5.152], [11.934, 1.132, 7.047], [6.783, 11.696, 6.058]]}}, "structure_relaxed_by_dft": {"cubic_cell_side_angstrom": 12.055, "positions_angstrom": {"Nb": [[7.685, 0.625, 11.21], [6.294, 3.168, 4.22], [4.146, 4.003, 8.121], [4.389, 2.423, 2.422], [4.225, 6.931, 8.171], [1.853, 5.001, 8.816], [11.266, 4.586, 1.915], [7.56, 11.898, 8.602], [9.148, 6.023, 1.28], [0.363, 9.136, 10.337], [2.162, 1.699, 0.274], [2.854, 1.646, 7.48], [7.003, 10.571, 1.019], [9.091, 5.943, 8.259], [8.249, 2.949, 9.223], [9.782, 10.466, 10.634], [9.497, 9.063, 0.763], [8.344, 1.419, 4.524], [4.131, 5.301, 3.395], [4.351, 6.906, 1.142], [4.299, 9.86, 1.757], [1.458, 1.935, 4.523], [11.219, 0.328, 4.58], [11.758, 6.255, 9.468], [1.656, 10.016, 3.328], [7.367, 1.581, 1.866], [11.652, 6.96, 0.014], [3.076, 9.442, 9.344], [4.842, 0.751, 0.325], [7.009, 7.517, 0.378], [10.812, 8.587, 7.94], [9.683, 8.239, 5.398], [10.824, 3.266, 5.127], [7.084, 9.264, 5.041], [3.707, 4.326, 0.449], [4.908, 7.569, 5.46], [1.009, 5.17, 4.189], [6.437, 4.689, 1.536]], "W": [[6.21, 2.17, 6.888], [1.032, 4.356, 11.486], [3.09, 0.147, 2.779], [11.718, 7.58, 2.652], [6.799, 7.273, 9.46], [10.126, 1.421, 10.028], [8.383, 4.13, 6.183], [3.348, 2.863, 10.295], [2.074, 8.44, 0.786], [8.929, 3.03, 0.303], [6.113, 3.063, 11.44], [4.819, 8.491, 11.033], [10.352, 1.937, 2.616], [11.568, 5.801, 6.7], [5.452, 1.497, 9.39], [2.169, 11.672, 5.578], [0.678, 2.201, 9.518], [8.623, 8.215, 2.954], [9.918, 0.071, 0.89], [7.229, 6.068, 4.104], [8.701, 3.93, 3.142], [10.787, 3.641, 8.109], [7.308, 9.62, 10.536], [0.478, 0.283, 2.034], [2.389, 6.778, 10.763], [2.775, 7.678, 3.588], [1.326, 11.129, 8.241], [5.14, 11.052, 10.386], [10.673, 11.34, 8.439], [9.225, 1.522, 7.0], [8.563, 10.911, 3.404], [1.34, 7.789, 7.972], [5.001, 5.661, 10.677], [1.762, 5.987, 1.566], [2.761, 9.161, 6.334], [5.489, 5.019, 6.017], [8.303, 9.209, 7.954], [4.458, 10.265, 4.751], [9.452, 10.931, 6.098], [1.626, 3.356, 2.256], [4.4, 1.031, 5.076], [6.596, 4.765, 8.44], [11.605, 2.301, 0.222], [2.843, 0.257, 9.997], [10.984, 10.004, 3.399], [4.405, 11.567, 7.572], [7.142, 6.962, 6.758], [0.142, 11.99, 11.041], [2.38, 10.965, 0.246], [10.174, 5.88, 4.273], [10.389, 4.506, 10.855], [5.916, 11.828, 3.21], [5.629, 9.378, 7.921], [0.046, 10.211, 6.087], [9.36, 7.445, 10.491], [2.643, 6.026, 6.134], [3.498, 3.483, 5.288], [11.948, 9.982, 0.837], [7.756, 5.168, 10.953], [1.16, 3.617, 6.713], [5.843, 8.044, 2.99], [0.443, 7.766, 5.172], [11.959, 1.165, 7.085], [6.757, 11.761, 6.046]]}}, "run_times": ["tight r²SCAN relaxation in our DFT code, 6 runs (98 to 102 atoms): 32 to 71 s each on 16 vCPUs (AMD EPYC, Intel Xeon).", "r²SCAN relaxations in our DFT code at a strain of each sign, 24 runs (98 to 102 atoms): 50 to 163 s each on 16 vCPUs (AMD EPYC, Intel Xeon)."]}